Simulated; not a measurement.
{"formula": "Zr0.75Hf0.25VSi", "space_group": "P4/nmm", "property": "random alloy", "of": {"alloy": "Zr1-xHfxVSi", "x": 0.25}, "method": {"name": "r²SCAN on a special quasirandom cell of 60 atoms, at 0 K and without the entropy of mixing", "program": "The DFT code, and icet 4.0 for the arrangement", "known_error": "We have no test on such alloys, and in our tests on eight alloys of two metals, the mixing energy missed the measured or fitted one by 17 meV per atom on average, and by 48 in Cu–Au."}, "notes": ["The cell's spins were started in the antiferromagnetic order that was found for ZrVSi. No other start was tried, so a lower state may exist, and a real alloy's spins may be disordered. The mixing energy is taken from each end member's own lowest state, which for HfVSi has no moments.", "In our tests on metals, r²SCAN made strong magnets' moments 14% too large on average, and gave moments to many that have no magnetic order, which can also shift a mixing energy."], "values": {"mixing_energy_meV_per_atom": 0.8, "interaction_parameter_eV_per_shared_site": 0.012, "formation_energy_eV_per_atom": -0.802, "net_spin_moment_μB_per_atom": 0.0, "mean_sizes_of_spin_moments_in_atomic_spheres_μB": {"V": 0.3}, "density_g_per_cm3": 6.56, "volume_Å3_per_atom": 16.2, "volume_above_vegards_law_percent": 0.0}, "structure": {"origin_choice": 2, "cell": {"a": 3.671, "c": 7.214}, "sites": [[{"Zr": 0.75, "Hf": 0.25}, "2c", 0.25, 0.25, 0.3597], ["V", "2a", 0.75, 0.25, 0], ["Si", "2c", 0.25, 0.25, 0.7549]], "relaxed_in": "r²SCAN", "starting_structure": "one between the relaxed ZrVSi and HfVSi, both begun in the structure of ZrVSi, which is a measured one from the Crystallography Open Database"}, "ground_state": {"method": "r²SCAN", "program": "dft", "energy_above_hull_meV_per_atom": 1}, "notes_on_the_results": {"notes": ["The mixing energy takes the end members on the cell's own k-points, and would be 1.1 meV per atom with them on their usual meshes. In our tests on small cells of metals, the k-points left errors of up to 4 meV per atom in the mixing energy.", "The structure is the supercell's average, in ZrVSi's symmetry, and the atoms lie up to 0.02 Å from its sites. A learned potential took the relaxation's first steps, and DFT finished it.", "The formation energy is relative to hcp Hf, ω-Zr (lower in r²SCAN than its usual form), bcc V and diamond Si."]}, "run_times": {"this_property": ["r²SCAN single point, 11 runs: from 6 s (6 atoms, 512 k-points, light settings) to 23 s (12 atoms, 256 k-points, spin-polarised, light settings) on 4 vCPUs (AMD EPYC), summing to 2.0 min.", "r²SCAN single point, 5 runs (12 atoms, spin-polarised): from 10 s (243 k-points, light settings) to 22 s (216 k-points, light settings) on 16 vCPUs, summing to 72 s.", "r²SCAN relaxation, 2 runs (6 atoms, 384 k-points, spin-polarised, 6 steps): 10 to 12 s each on 16 vCPUs (AMD EPYC).", "r²SCAN single point with band energies (12 atoms, 484 k-points, bands at 130 k-points, spin-polarised): 23 s on 16 vCPUs (AMD EPYC).", "The learned potential PET-OMat, first guess at the structure, which DFT may not use (6 atoms): 10 s on 4 vCPUs (AMD EPYC).", "r²SCAN single point, 11 runs: from 5 s (6 atoms, 486 k-points, light settings) to 66 s (12 atoms, 256 k-points, spin-polarised, light settings) on 4 vCPUs, summing to 3.9 min.", "r²SCAN single point, 4 runs (spin-polarised): from 21 s (12 atoms, 256 k-points, light settings) to 33 min (60 atoms, 108 k-points) on 16 vCPUs (Intel Xeon), summing to 36 min.", "r²SCAN relaxation, 3 runs (spin-polarised): from 13 s (6 atoms, 384 k-points, 4 steps) to 18 min (60 atoms, 50 k-points, 5 steps) on 16 vCPUs (Intel Xeon), summing to 19 min.", "r²SCAN single point with band energies (6 atoms, 486 k-points, bands at 234 k-points): 30 s on 4 vCPUs (Intel Xeon).", "The learned potential PET-OMat, relaxations of the shaken end members, with the choice of their supercell (60 atoms): 16 s on 4 vCPUs (Intel Xeon).", "icet and the learned potential PET-OMat, search for a special quasirandom structure, and its relaxation to start DFT from (60 atoms): 14 s on 4 vCPUs (Intel Xeon).", "Together these used 15 vCPU-hours.", "Its runs, timed or not, include those on its pure end members."]}}